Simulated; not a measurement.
{"formula": "Sr2Ru2O7", "space_group": "Fd-3m", "property": "magnetic moments under pressure", "method": {"name": "r²SCAN, from cells of slightly less and more volume with the shape and atoms relaxed, at 0 K", "program": "dft", "known_error": "In our tests of r²SCAN on three strongly magnetic metals, the net moment's fall with pressure was within 12% of the measured one in two of them, but three times too small in YFe₂, and in 29 crystals whose d ln m/d ln V was 1 or more, another meta-GGA found no magnetic order in half, and typically differed by a factor of two in the rest."}, "notes": ["The remaining notes are on the crystal's structure and ground state.", "Without a U, r²SCAN can turn an insulating oxide or halide with moments into a metal.", "r²SCAN can give a metal moments that are too large, or that the real one lacks, and can choose the wrong order."], "caution": "The crystal's structure or ground state is in some doubt; see the notes after the results.", "structure": {"origin_choice": 2, "cell": {"a": 10.439}, "sites": [["Sr", "16c", 0, 0, 0], ["Ru", "16d", 0.5, 0.5, 0.5], ["O", "8a", 0.125, 0.125, 0.125], ["O", "48f", 0.4354, 0.125, 0.125]], "relaxed_in": "r²SCAN", "starting_structure": "a calculated one from the Alexandria database"}, "values": {"log_moment_slope_with_log_volume": 0.32, "hydrostatic_bulk_modulus_GPa": 163}, "ground_state": {"method": "r²SCAN", "program": "dft", "energy_above_hull_meV_per_atom": 81, "magnetic_order": "ferrimagnetic"}, "notes_on_the_results": {"notes": ["With 2% less and more volume (steps of 0.02 in ln V), and the shape and atoms relaxed, in the same magnetic order, the pressure changes by +3.40 and −3.11 GPa, which is a bulk modulus of 163 GPa.", "The integral of the spin density's size, which is 0.43 μB per atom, changes by −0.65% when squeezed and by +0.62% when stretched, so d ln m/d ln V is 0.32. The net moment changes by +0.003 and −0.003 μB per formula unit.", "The remaining notes are on the crystal's structure and ground state.", "In its magnetic order, a distortion strains the crystal by up to 0.3% and shifts atoms by up to 0.03 Å, which is averaged out in the structure that is given.", "The ground state leaves out spin–orbit coupling, which is strong on Ru, and can change or remove the moments, and with them the order and any gap."]}, "run_times": {"this_property": ["r²SCAN relaxation in a fixed cell, 6 runs (22 atoms, 300 k-points, spin-polarised): from 41 s (1 step) to 1.9 min (4 steps) on 16 vCPUs (AMD EPYC), summing to 6.7 min."]}}